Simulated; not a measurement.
{"formula": "AgInSe2", "space_group": "I-42d", "property": "point defect", "of": {"defect": "In on Se's site"}, "method": {"name": "r²SCAN+rVV10 supercell at one k-point, searched from several starting structures in PBEsol, corrected for its size, and set against HSE06's band edges", "program": "VASP 6.6.1, with our DFT code for the band edges and the permittivity, and pydefect 0.10.1 for the correction", "known_error": "This sort of defect wasn't checked systematically, but donors' levels deeper than 0.1 eV were 0.4 eV from measured ones on average, and anion vacancies' 0.6 eV; formation energies were 0.5 eV off for Schottky and Frenkel pairs, nearly all in halides, and a like calculation of neutral oxygen vacancies was 0.8 eV off."}, "notes": ["The remaining notes are on the crystal's structure and ground state.", "r²SCAN+rVV10 puts Cu's and Ag's filled d levels too high, so such a compound's gap is typically 0.6 to 1.1 eV too narrow, and can close."], "caution": "Some of these results are doubtful; see the notes after them.", "values": {"host_band_gap_eV": 0.93, "stable_charges": [2, 1, 0], "transition_levels": [{"charges": "+2/+1", "above_valence_band_eV": 0.02, "below_conduction_band_eV": 0.91}, {"charges": "+1/0", "above_valence_band_eV": 0.83, "below_conduction_band_eV": 0.1}], "formation_energy_with_fermi_level_at_valence_band_top_eV": {"+3": 1.81, "+2": 1.8, "+1": 1.83, "0": 2.66, "-1": 3.85}, "formation_energy_with_fermi_level_in_mid_gap_eV": 2.29, "growth_for_these_energies": {"favours_the_defect": "most", "chemical_potentials_from_elements_at_0_K_eV": {"In": -0.82, "Se": -0.59}, "in_equilibrium_with": ["elemental Ag", "solid AgIn₃Se₅ (structure by analogy)"]}, "opposite_growth": {"chemical_potentials_from_elements_at_0_K_eV": {"In": -1.73, "Se": 0.0}, "in_equilibrium_with": ["elemental Se", "solid AgSe₂ (structure by analogy)"], "adds_to_formation_energy_eV": 1.5}, "unpaired_electrons": {"+2": 1, "+1": 0, "0": 1}}, "structure": {"cell": {"a": 6.117, "c": 11.803}, "sites": [["Ag", "4a", 0, 0, 0], ["In", "4b", 0, 0, 0.5], ["Se", "8d", 0.2555, 0.25, 0.125]], "relaxed_in": "r²SCAN+rVV10", "starting_structure": "a measured one from the Crystallography Open Database"}, "ground_state": {"method": "r²SCAN+rVV10", "program": "our DFT code", "energy_above_hull_meV_per_atom": 0, "magnetic_order": "none"}, "notes_on_the_results": {"notes": ["Charges from +3 to −3 were calculated, in a supercell of 48 atoms whose images lie 11.3 Å apart. There, at one mean-value k-point, away from Γ, VASP relaxed 20 defect structures with PBEsol, and then, with r²SCAN+rVV10, the best at each charge that the defect held. A relaxation stops, often at its first step in the second functional, once it is predicted to gain under 4 meV more in the first or 8 meV in the second, and that gain is counted. One that runs out of steps may have up to 50 meV left. The size correction (after Kumagai and Oba) uses a static permittivity of 10.5 to 11.1 by axis, from our DFT code's perturbation theory with r²SCAN. That functional gives this crystal a direct gap of only 0.41 eV, so the permittivity is a rough one, from a coarse k-mesh that avoids the points of high symmetry.", "Aligned by the mean electrostatic potential, HSE06's valence-band top lies 0.35 eV below r²SCAN+rVV10's, and its conduction-band bottom 0.24 eV above r²SCAN+rVV10's, whose gap is 0.35 eV with the supercell's settings. Unless it is said below, a deep level stays put while those edges move, so its depth changes by that edge's shift.", "No negative state was found to be stable in the gap (though the crossing (0/−1) lies only 0.26 eV inside the conduction band).", "At a charge of 0, with one unpaired electron, it has 2 Ag at 2.79 to 2.86 Å and 2 In at 2.81 Å, where Se had 2 In at 2.60 Å and 2 Ag at 2.64 Å, and lies 0.6 Å off the site. At a charge of +1, it has 2 In at 2.83 Å and 2 Ag at 2.88 to 2.92 Å, where Se had 2 In at 2.60 Å and 2 Ag at 2.64 Å, and lies 0.3 Å off the site. At a charge of +2, with one unpaired electron and 62% of the atoms' spin on three In and three Se, it has 2 Ag at 2.85 Å and 2 In at 2.96 Å, where Se had 2 In at 2.60 Å and 2 Ag at 2.64 Å, and lies 0.4 Å off the site.", "At a charge of +3 it or the atoms near it can rearrange, but the best such structure that was found misses being stable by 0.01 eV where it comes nearest: it has 2 Ag at 3.01 to 3.46 Å, 3 Se at 3.10 to 3.20 Å and 1 In at 3.60 Å, where Se had 2 In at 2.60 Å and 2 Ag at 2.64 Å, and lies 1.5 Å off the site, and 2 In atoms have moved 1.2 Å away from the defect's site.", "That near the valence-band top, and at so high a charge, (+2/+1) may not lie in the gap at all, given the error of the correction for the cell's size.", "The level (+2/+1) lies inside r²SCAN's own valence band, and would leave the gap if it moved with that edge to HSE06's. Only the nearest neighbours are listed, so longer bonds may be left out."]}, "run_times": {"this_property": ["Our DFT code, r²SCAN single point, 2 runs (8 atoms): 8 s (75 k-points) and 14 s (200 k-points) on 4 vCPUs.", "Our DFT code, r²SCAN single point with band energies, 3 runs (8 atoms, 5×5×5 k-mesh): from 10 s (bands at 3 k-points) to 20 s (bands at 70 k-points) on 4 vCPUs (AMD EPYC), summing to 40 s.", "Our DFT code, HSE06 single point, 2 runs (8 atoms, 75 k-points): 35 to 37 s each on 16 vCPUs (AMD EPYC).", "Our DFT code, r²SCAN DFPT permittivity and Born charges with their ground state (8 atoms, 75 k-points): 2.3 min on 16 vCPUs (AMD EPYC).", "Our DFT code, r²SCAN DFPT Γ-point phonons with their ground state (8 atoms, 75 k-points): 11 min on 16 vCPUs (AMD EPYC).", "pydefect, finite-size charge corrections, 21 runs: 2 to 3 s each on 4 vCPUs, summing to 47 s.", "Its runs, timed or not, include those on the perfect crystal, and any on an element, but not those behind its hull of competing phases."]}}